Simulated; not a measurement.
{"formula": "C16H15NO3S2", "space_group": "P-1", "property": "point defect", "of": {"defect": "O vacancy", "site": ["O", "2i", 0.313, 0.5892, 0.2827]}, "method": {"name": "HSE06 supercell at one k-point, with the atoms held where r²SCAN+rVV10 left them after a search in PBEsol, and corrected for its size", "program": "VASP 6.6.1, with our DFT code for the band gap and the permittivities, and pydefect 0.10.1 for the correction", "known_error": "Seven anion vacancies' levels were 0.5 eV from measured ones on average."}, "notes": ["The remaining notes are on the crystal's structure and ground state.", "In a crystal of molecules, the gap in r²SCAN+rVV10 was typically 35 to 45% narrower than by G₀W₀ in our tests."], "caution": "Some of these results are doubtful; see the notes after them.", "values": {"host_band_gap_eV": 3.35, "stable_charges": [0, -1], "transition_levels": [{"charges": "0/-1", "above_valence_band_eV": 3.24, "below_conduction_band_eV": 0.11}]}, "structure": {"cell": {"a": 8.601, "b": 9.143, "c": 11.012, "alpha": 105.73, "beta": 92.1, "gamma": 111.53}, "sites": [["C", "2i", 0.0003, 0.1429, 0.1367], ["C", "2i", 0.077, 0.3285, 0.5622], ["C", "2i", 0.0824, 0.3418, 0.6922], ["C", "2i", 0.0838, 0.7071, 0.5193], ["C", "2i", 0.154, 0.9687, 0.852], ["C", "2i", 0.1641, 0.1563, 0.1818], ["C", "2i", 0.2247, 0.3454, 0.5083], ["C", "2i", 0.2303, 0.3688, 0.766], ["C", "2i", 0.2428, 0.8203, 0.9587], ["C", "2i", 0.292, 0.9473, 0.9064], ["C", "2i", 0.3254, 0.2574, 0.1756], ["C", "2i", 0.3409, 0.0897, 0.2846], ["C", "2i", 0.3729, 0.37, 0.5802], ["C", "2i", 0.3746, 0.3807, 0.7087], ["C", "2i", 0.3797, -0.0052, 0.3613], ["C", "2i", 0.439, 0.2148, 0.2423], ["H", "2i", 0.0302, 0.6673, 0.2639], ["H", "2i", 0.0587, 0.6507, 0.5959], ["H", "2i", 0.1484, 0.8405, 0.5656], ["H", "2i", 0.165, 0.0624, 0.8064], ["H", "2i", 0.1698, 0.665, 0.4632], ["H", "2i", 0.2237, 0.3407, 0.4088], ["H", "2i", 0.2329, 0.3802, 0.8669], ["H", "2i", 0.3196, 0.7756, 0.0062], ["H", "2i", 0.323, 0.8621, 0.3128], ["H", "2i", 0.3328, 0.0176, 0.4528], ["H", "2i", 0.4288, 0.361, 0.0362], ["H", "2i", 0.4227, 0.0219, 0.9059], ["H", "2i", 0.4247, 0.7314, 0.7442], ["H", "2i", 0.4867, 0.3813, 0.5378], ["H", "2i", 0.4837, 0.967, 0.6197], ["O", "2i", 0.1734, 0.0529, 0.2481], ["O", "2i", 0.313, 0.5892, 0.2827], ["O", "2i", 0.4665, 0.6643, 0.1068], ["N", "2i", 0.3635, 0.3777, 0.1113], ["S", "2i", 0.0274, 0.7259, 0.9417], ["S", "2i", 0.433, 0.5728, 0.1983]], "relaxed_in": "r²SCAN+rVV10", "starting_structure": "a measured one from the Crystallography Open Database"}, "ground_state": {"method": "r²SCAN+rVV10", "program": "our DFT code", "energy_above_hull_meV_per_atom": 228, "magnetic_order": "none"}, "notes_on_the_results": {"notes": ["Charges from +2 to −2 were calculated, in a supercell of 74 atoms whose images lie 8.6 Å apart. There, at one mean-value k-point, away from Γ, VASP relaxed ten defect structures with PBEsol, and then, with r²SCAN+rVV10, the best at each charge that the defect held. A relaxation stops, often at its first step in the second functional, once it is predicted to gain under 4 meV more in the first or 8 meV in the second, and that gain is counted. One that runs out of steps may have up to 50 meV left. The size correction (after Kumagai and Oba) uses a static permittivity of 2.7 to 3.9 by axis. Of three sites it is on the one that is lowest at a charge of 0, by 0.26 and 2.46 eV in PBEsol. Its other charges were started only there, and on another site its levels may differ.", "VASP then ran HSE06 on three of the defect's structures and on the perfect cell, with the atoms held. Those are the states that were stable in r²SCAN or might become so, and the hybrid hasn't tested any other charge. The valence-band top is the perfect cell's highest level, moved by r²SCAN's step from its k-point to the true top, and the gap of 3.3 eV is HSE06's by our DFT code.", "As the Fermi level rises through the gap, the defect's charge goes from 0 to −1. (0/−1) lies 3.24 eV above the valence-band top and 0.11 eV below the conduction-band bottom. No positive state was found to be stable in the gap.", "Counting from the valence-band top, the study from r²SCAN+rVV10's energies, in the same gap, has (0/−1) at 2.87 eV.", "At a charge of 0, its nearest S (at first 1.44 Å away) moves about 0.05 Å inwards. At a charge of −1, with one unpaired electron and 42% of the atoms' spin on one N and one C, its nearest S (at first 1.44 Å away) moves by under 0.05 Å on average.", "The level (0/−1) lies so near the conduction-band bottom that the charge −1 may not be stable. HSE06 often makes so wide a gap too narrow, by a few tenths of an eV or, in the widest, by over 2 eV, so levels may lie further from one edge or both than is given, and one just inside the true gap may be missed.", "The remaining notes are on the crystal's structure and ground state.", "Its volume ends 7% smaller than in the measured structure from which it began. The calculation leaves out thermal and zero-point expansion."]}, "run_times": {"this_property": ["Our DFT code, r²SCAN single point, 2 runs (74 atoms): 18 s (18 k-points) and 26 s (60 k-points) on 16 vCPUs.", "Our DFT code, r²SCAN single point with band energies, 4 runs (74 atoms): from 20 s (18 k-points, bands at 15 k-points) to 56 s (18 k-points, bands at 70 k-points) on 16 vCPUs (Intel Xeon), summing to 2.3 min.", "Our DFT code, HSE06 single point with band energies (74 atoms, 12 k-points, bands at 3 k-points): 5.6 min on 32 vCPUs (Intel Xeon).", "Our DFT code, r²SCAN DFPT Γ-point phonons, permittivity and Born charges with their ground state (74 atoms, 24 k-points, further k-points of its own for the field's response): 7.0 min on 16 vCPUs (Intel Xeon).", "pydefect, finite-size charge corrections, 11 runs: 1 to 3 s each on 4 vCPUs (AMD EPYC), summing to 25 s.", "Its runs, timed or not, include those on the perfect crystal, and the semilocal search for the defect's structures."]}}